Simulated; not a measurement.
{"formula": "RhAuIn2", "space_group": "P4/mmm", "property": "relaxed structure and formation energy", "method": {"name": "r²SCAN", "program": "dft", "known_error": "On alloys and other crystals with few anions or none in our tests, it missed measured formation enthalpies by 0.05 eV per atom and volumes by 1.5% on average. Its competing phases and elements may have used any of our builds. Put on one zero, their energies agreed within 0.13 meV per atom in nine of ten, but about one magnetic run in fifty ended in another state."}, "notes": ["A learned potential took the relaxation's first steps, and DFT finished it. No distortion of lower symmetry was looked for, except any that an order of spins or orbitals brings, so the crystal may be unstable against one.", "The values with spin–orbit coupling rest on a further run, with no atom moved. All the others leave it out.", "The hull is built from a list of measured and predicted phases of these elements, in the same method. Most of those were relaxed by a learned potential and then loosely by DFT, which in a few left the potential's cell as it was.", "In our tests the cohesive energies of 22 transition metals missed by 0.4 eV per atom on average, and a compound carries its elements' errors in proportion.", "The states at the Fermi level are averaged over about 0.1 eV.", "The formation energy is relative to fcc Rh, fcc Au and tetragonal In.", "Our list of phases has no other structure of this formula, so none was compared."], "values": {"formation_energy_eV_per_atom": -0.294, "energy_above_hull_meV_per_atom": 104, "cohesive_energy_eV_per_atom": 3.71, "band_gap_eV": 0.0, "states_at_fermi_level_per_eV_per_atom": 0.47, "unenhanced_sommerfeld_coefficient_mJ_per_K2_per_mol_of_atoms": 1.11, "density_g_per_cm3": 12.15, "volume_Å3_per_atom": 18.09, "magnetic_order": "none", "formation_energy_with_spin_orbit_eV_per_atom": -0.293, "band_gap_with_spin_orbit_eV": 0.0, "states_at_fermi_level_with_spin_orbit_per_eV_per_atom": 0.47, "dimensions_of_bonding": 3, "is_polar": false, "nearest_neighbours_Å": {"Rh–In": 2.78, "Au–In": 2.96}, "neighbours": {"Rh": "8 In at 2.78 Å and 4 Rh at 3.19 Å", "Au": "8 In at 2.96 Å and 4 Au at 3.19 Å", "In": "4 Rh at 2.78 Å, 4 Au at 2.96 Å and 5 In (4 at 3.19 and 1 at 3.27 Å)"}, "shortest_distances_of_other_pairs_Å": {"Rh–Au": 3.56}, "lowest_mixture_of_other_formulas": [{"formula": "AuIn", "space_group": "Cmcm", "share_of_atoms": 0.5, "formation_energy_eV_per_atom": -0.28, "structure_is_from": "our own calculations"}, {"formula": "RhIn", "space_group": "Pm-3m", "share_of_atoms": 0.5, "formation_energy_eV_per_atom": -0.515, "structure_is_from": "the Materials Project"}], "energy_above_that_mixture_meV_per_atom": 104}, "structure": {"cell": {"a": 3.188, "c": 7.122}, "sites": [["Rh", "1a", 0, 0, 0], ["Au", "1b", 0, 0, 0.5], ["In", "2h", 0.5, 0.5, 0.2296]], "relaxed_in": "r²SCAN", "before_relaxation": {"source": "a calculated one from the Alexandria database", "space_group": "P4/mmm", "cell": {"a": 3.274, "c": 6.965}, "sites": [["Rh", "1a", 0, 0, 0], ["Au", "1b", 0, 0, 0.5], ["In", "2h", 0.5, 0.5, 0.2317]]}}, "notes_on_the_results": {"notes": ["No lower state came from starting with parallel or opposed spins."]}, "run_times": {"relaxation_and_ground_state": ["The learned potential PET-MAD, first guess at the structure, which DFT may not use (4 atoms): 14 s on 4 vCPUs (Intel Xeon).", "r²SCAN single point, 11 runs: from 3 s (4 atoms, 432 k-points, light settings) to 17 s (8 atoms, 216 k-points, spin-polarised, light settings) on 4 vCPUs (Intel Xeon), summing to 1.7 min.", "r²SCAN relaxation, 2 runs (4 atoms): 11 s (576 k-points, 6 steps) and 18 s (512 k-points, 13 steps) on 4 vCPUs (Intel Xeon).", "r²SCAN relaxation (4 atoms, 2,890 k-points, 6 steps): 12 s on 16 vCPUs (AMD EPYC).", "r²SCAN single point with band energies (4 atoms, 576 k-points, bands at 270 k-points): 11 s on 4 vCPUs (Intel Xeon).", "r²SCAN single point with density of states (4 atoms, 2,000 k-points): 14 s on 4 vCPUs (Intel Xeon).", "r²SCAN+SOC single point with density of states (4 atoms, 2,000 k-points): 14 s on 16 vCPUs (AMD EPYC).", "Together these used 18 vCPU-minutes."]}}